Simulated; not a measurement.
{"formula": "TlZnPO4", "space_group": "P2_1", "property": "Raman spectrum", "method": {"name": "harmonic modes at Γ, from force constants, Born charges and Raman tensors by perturbation theory in r²SCAN, with Placzek's formula for a powder's areas at 532 nm and 300 K, off resonance", "program": "The DFT code, with our own scripts for the modes, their symmetries and their areas", "known_error": "In our tests on 40 insulators, half of 110 measured Raman lines were met within 1.4%, and nine in ten within 7%; the line of largest area was the one that is measured strongest in 8 of 10 crystals (whose spectra we took from memory), and no efficiency was set against a measured one."}, "notes": ["Strongest means of largest area. Widths aren't calculated, and a narrow line may stand taller.", "Only a few kinds of bond are examined in naming a mode's motion, so it may also stretch others.", "The vibrations are calculated without spin–orbit coupling, which can shift them with such heavy atoms.", "Stability away from Γ wasn't calculated.", "The remaining notes are on the crystal's structure and ground state.", "The gap in r²SCAN is typically 20 to 30% too narrow, by our tests.", "With spin–orbit coupling a gap in r²SCAN is usually too narrow, so it needn't be nearer the real one than the gap without."], "caution": "Some of these results are doubtful; see the notes after them.", "values": {"lines_allowed_by_symmetry": 81, "strongest_line_cm-1": 972, "strongest_line_percent_of_area": 13, "strongest_line_efficiency_1e-9_per_cm_per_sr": 33, "total_efficiency_1e-9_per_cm_per_sr": 260, "lines": [{"frequency_cm-1": 31, "symmetry": "A", "area_percent_of_strongest": null, "kinetic_energy_and_motion": "Tl 93%"}, {"frequency_cm-1": 33, "symmetry": "B", "area_percent_of_strongest": null, "kinetic_energy_and_motion": "Tl 94%"}, {"frequency_cm-1": 36, "symmetry": "A", "area_percent_of_strongest": null, "kinetic_energy_and_motion": "Tl 93%"}, {"frequency_cm-1": 40, "symmetry": "A", "area_percent_of_strongest": null, "kinetic_energy_and_motion": "Tl 82%"}, {"frequency_cm-1": 42, "symmetry": "B", "area_percent_of_strongest": null, "kinetic_energy_and_motion": "Tl 96%"}, {"frequency_cm-1": 44, "symmetry": "A", "area_percent_of_strongest": null, "kinetic_energy_and_motion": "Tl 83%"}, {"frequency_cm-1": 47, "symmetry": "B", "area_percent_of_strongest": null, "kinetic_energy_and_motion": "Tl 87%"}, {"frequency_cm-1": 49, "symmetry": "B", "area_percent_of_strongest": null, "kinetic_energy_and_motion": "Tl 84%"}, {"frequency_cm-1": 53, "symmetry": "A", "area_percent_of_strongest": 14, "kinetic_energy_and_motion": "Tl 79%"}, {"frequency_cm-1": 59, "symmetry": "A", "area_percent_of_strongest": 17, "kinetic_energy_and_motion": "Tl 40%, O 28%, Zn 23%"}, {"frequency_cm-1": 60, "symmetry": "B", "area_percent_of_strongest": 9, "kinetic_energy_and_motion": "Tl 40%, O 27%, Zn 23%"}, {"frequency_cm-1": 62, "symmetry": "B", "area_percent_of_strongest": 30, "kinetic_energy_and_motion": "O 41%, Zn 40%"}, {"frequency_cm-1": 65, "symmetry": "A", "area_percent_of_strongest": 22, "kinetic_energy_and_motion": "O 33%, Tl 30%, Zn 25%"}, {"frequency_cm-1": 66, "symmetry": "A", "area_percent_of_strongest": 14, "kinetic_energy_and_motion": "O 36%, Tl 27%, Zn 27%"}, {"frequency_cm-1": 68, "symmetry": "B", "area_percent_of_strongest": 9, "kinetic_energy_and_motion": "Tl 46%, Zn 24%, O 22%"}, {"frequency_cm-1": 86, "symmetry": "B", "area_percent_of_strongest": 14, "kinetic_energy_and_motion": "Zn 50%, O 31%"}, {"frequency_cm-1": 94, "symmetry": "A", "area_percent_of_strongest": 7, "kinetic_energy_and_motion": "Zn 45%, O 43%"}, {"frequency_cm-1": 94, "symmetry": "B", "area_percent_of_strongest": 24, "kinetic_energy_and_motion": "O 88%; turns PO₄ groups"}, {"frequency_cm-1": 100, "symmetry": "A", "area_percent_of_strongest": 35, "kinetic_energy_and_motion": "O 62%, Zn 24%"}, {"frequency_cm-1": 106, "symmetry": "B", "area_percent_of_strongest": 6, "kinetic_energy_and_motion": "Zn 40%, O 38%"}, {"frequency_cm-1": 109, "symmetry": "A", "area_percent_of_strongest": 7, "kinetic_energy_and_motion": "O 65%, Zn 26%"}, {"frequency_cm-1": 115, "symmetry": "A", "area_percent_of_strongest": 9, "kinetic_energy_and_motion": "O 64%, Zn 30%"}, {"frequency_cm-1": 122, "symmetry": "B", "area_percent_of_strongest": 15, "kinetic_energy_and_motion": "O 80%; turns PO₄ groups"}, {"frequency_cm-1": 130, "symmetry": "A", "area_percent_of_strongest": 8, "kinetic_energy_and_motion": "O 88%; turns PO₄ groups"}, {"frequency_cm-1": 133, "symmetry": "A", "area_percent_of_strongest": 8, "kinetic_energy_and_motion": "Zn 49%, O 42%"}, {"frequency_cm-1": 133, "symmetry": "B", "area_percent_of_strongest": 3, "kinetic_energy_and_motion": "Zn 52%, O 40%"}, {"frequency_cm-1": 144, "symmetry": "A", "area_percent_of_strongest": 11, "kinetic_energy_and_motion": "O 52%, Zn 29%, P 18%"}, {"frequency_cm-1": 157, "symmetry": "B", "area_percent_of_strongest": 3, "kinetic_energy_and_motion": "O 54%, Zn 37%"}, {"frequency_cm-1": 180, "symmetry": "B", "area_percent_of_strongest": 3, "kinetic_energy_and_motion": "O 58%, Zn 26%, P 15%"}, {"frequency_cm-1": 186, "symmetry": "A", "area_percent_of_strongest": 7, "kinetic_energy_and_motion": "Zn 53%, O 39%"}, {"frequency_cm-1": 216, "symmetry": "B", "area_percent_of_strongest": 2, "kinetic_energy_and_motion": "O 67%, Zn 20%"}, {"frequency_cm-1": 225, "symmetry": "B", "area_percent_of_strongest": 3, "kinetic_energy_and_motion": "O 66%, Zn 27%"}, {"frequency_cm-1": 232, "symmetry": "A", "area_percent_of_strongest": 2, "kinetic_energy_and_motion": "O 50%, Zn 43%"}, {"frequency_cm-1": 249, "symmetry": "A", "area_percent_of_strongest": 4, "kinetic_energy_and_motion": "O 51%, Zn 32%, P 17%"}, {"frequency_cm-1": 253, "symmetry": "A", "area_percent_of_strongest": 9, "kinetic_energy_and_motion": "O 58%, Zn 31%"}, {"frequency_cm-1": 254, "symmetry": "B", "area_percent_of_strongest": 5, "kinetic_energy_and_motion": "O 57%, Zn 33%"}, {"frequency_cm-1": 259, "symmetry": "B", "area_percent_of_strongest": 2, "kinetic_energy_and_motion": "O 54%, Zn 29%, P 16%"}, {"frequency_cm-1": 271, "symmetry": "A", "area_percent_of_strongest": 6, "kinetic_energy_and_motion": "O 64%, Zn 20%, P 16%"}, {"frequency_cm-1": 273, "symmetry": "B", "area_percent_of_strongest": 2, "kinetic_energy_and_motion": "O 60%, Zn 23%, P 17%"}, {"frequency_cm-1": 295, "symmetry": "A", "area_percent_of_strongest": 67, "kinetic_energy_and_motion": "O 74%, Zn 16%"}, {"frequency_cm-1": 307, "symmetry": "B", "area_percent_of_strongest": 3, "kinetic_energy_and_motion": "O 59%, Zn 32%"}, {"frequency_cm-1": 308, "symmetry": "A", "area_percent_of_strongest": 8, "kinetic_energy_and_motion": "O 62%, Zn 23%, P 15%"}, {"frequency_cm-1": 317, "symmetry": "B", "area_percent_of_strongest": 4, "kinetic_energy_and_motion": "O 63%, Zn 29%"}, {"frequency_cm-1": 330, "symmetry": "A", "area_percent_of_strongest": 52, "kinetic_energy_and_motion": "O 76%, Zn 20%; turns PO₄ groups"}, {"frequency_cm-1": 348, "symmetry": "B", "area_percent_of_strongest": 5, "kinetic_energy_and_motion": "O 79%, Zn 20%; turns PO₄ groups"}, {"frequency_cm-1": 404, "symmetry": "A", "area_percent_of_strongest": 8, "kinetic_energy_and_motion": "O 92%; bends PO₄ groups"}, {"frequency_cm-1": 414, "symmetry": "B", "area_percent_of_strongest": 8, "kinetic_energy_and_motion": "O 94%; bends PO₄ groups"}, {"frequency_cm-1": 420, "symmetry": "A", "area_percent_of_strongest": 16, "kinetic_energy_and_motion": "O 93%; bends PO₄ groups"}, {"frequency_cm-1": 434, "symmetry": "B", "area_percent_of_strongest": 2, "kinetic_energy_and_motion": "O 92%; bends PO₄ groups"}, {"frequency_cm-1": 447, "symmetry": "B", "area_percent_of_strongest": 1, "kinetic_energy_and_motion": "O 94%; bends PO₄ groups"}, {"frequency_cm-1": 459, "symmetry": "A", "area_percent_of_strongest": 10, "kinetic_energy_and_motion": "O 94%; bends PO₄ groups"}, {"frequency_cm-1": 464, "symmetry": "A", "area_percent_of_strongest": 18, "kinetic_energy_and_motion": "O 96%; bends PO₄ groups"}, {"frequency_cm-1": 477, "symmetry": "B", "area_percent_of_strongest": 2, "kinetic_energy_and_motion": "O 95%; bends PO₄ groups"}, {"frequency_cm-1": 523, "symmetry": "A", "area_percent_of_strongest": 2, "kinetic_energy_and_motion": "O 69%, P 29%; bends PO₄ groups"}, {"frequency_cm-1": 532, "symmetry": "B", "area_percent_of_strongest": "<1", "kinetic_energy_and_motion": "O 74%, P 25%; bends PO₄ groups"}, {"frequency_cm-1": 555, "symmetry": "B", "area_percent_of_strongest": "<1", "kinetic_energy_and_motion": "O 67%, P 31%; bends PO₄ groups"}, {"frequency_cm-1": 565, "symmetry": "A", "area_percent_of_strongest": 3, "kinetic_energy_and_motion": "O 65%, P 31%; bends PO₄ groups"}, {"frequency_cm-1": 570, "symmetry": "B", "area_percent_of_strongest": 1, "kinetic_energy_and_motion": "O 70%, P 27%; bends PO₄ groups"}, {"frequency_cm-1": 571, "symmetry": "A", "area_percent_of_strongest": 3, "kinetic_energy_and_motion": "O 72%, P 26%; bends PO₄ groups"}, {"frequency_cm-1": 584, "symmetry": "A", "area_percent_of_strongest": 4, "kinetic_energy_and_motion": "O 72%, P 25%; bends PO₄ groups"}, {"frequency_cm-1": 593, "symmetry": "B", "area_percent_of_strongest": "<1", "kinetic_energy_and_motion": "O 72%, P 24%; bends PO₄ groups"}, {"frequency_cm-1": 598, "symmetry": "A", "area_percent_of_strongest": 2, "kinetic_energy_and_motion": "O 73%, P 24%; bends PO₄ groups"}, {"frequency_cm-1": 602, "symmetry": "B", "area_percent_of_strongest": "<1", "kinetic_energy_and_motion": "O 76%, P 22%; bends PO₄ groups"}, {"frequency_cm-1": 614, "symmetry": "B", "area_percent_of_strongest": "<1", "kinetic_energy_and_motion": "O 75%, P 23%; bends PO₄ groups"}, {"frequency_cm-1": 628, "symmetry": "A", "area_percent_of_strongest": 3, "kinetic_energy_and_motion": "O 81%, P 15%; bends PO₄ groups"}, {"frequency_cm-1": 953, "symmetry": "B", "area_percent_of_strongest": "<1", "kinetic_energy_and_motion": "O 98%; stretches P–O symmetrically"}, {"frequency_cm-1": 955, "symmetry": "A", "area_percent_of_strongest": 77, "kinetic_energy_and_motion": "O 99%; stretches P–O symmetrically"}, {"frequency_cm-1": 970, "symmetry": "B", "area_percent_of_strongest": "<1", "kinetic_energy_and_motion": "O 99%; stretches P–O symmetrically"}, {"frequency_cm-1": 972, "symmetry": "A", "area_percent_of_strongest": 100, "kinetic_energy_and_motion": "O 98%; stretches P–O symmetrically"}, {"frequency_cm-1": 986, "symmetry": "A", "area_percent_of_strongest": 6, "kinetic_energy_and_motion": "O 58%, P 42%; stretches P–O antisymmetrically"}, {"frequency_cm-1": 986, "symmetry": "B", "area_percent_of_strongest": 9, "kinetic_energy_and_motion": "O 57%, P 43%; stretches P–O antisymmetrically"}, {"frequency_cm-1": 1001, "symmetry": "B", "area_percent_of_strongest": 4, "kinetic_energy_and_motion": "O 60%, P 40%; stretches P–O antisymmetrically"}, {"frequency_cm-1": 1005, "symmetry": "A", "area_percent_of_strongest": 2, "kinetic_energy_and_motion": "O 60%, P 40%; stretches P–O antisymmetrically"}, {"frequency_cm-1": 1013, "symmetry": "A", "area_percent_of_strongest": 4, "kinetic_energy_and_motion": "O 60%, P 40%; stretches P–O antisymmetrically"}, {"frequency_cm-1": 1014, "symmetry": "B", "area_percent_of_strongest": 2, "kinetic_energy_and_motion": "O 60%, P 40%; stretches P–O antisymmetrically"}, {"frequency_cm-1": 1021, "symmetry": "A", "area_percent_of_strongest": 14, "kinetic_energy_and_motion": "O 59%, P 41%; stretches P–O antisymmetrically"}, {"frequency_cm-1": 1025, "symmetry": "B", "area_percent_of_strongest": 2, "kinetic_energy_and_motion": "O 60%, P 40%; stretches P–O antisymmetrically"}, {"frequency_cm-1": 1043, "symmetry": "A", "area_percent_of_strongest": 13, "kinetic_energy_and_motion": "O 58%, P 42%; stretches P–O antisymmetrically"}, {"frequency_cm-1": 1055, "symmetry": "B", "area_percent_of_strongest": 9, "kinetic_energy_and_motion": "O 62%, P 38%; stretches P–O antisymmetrically"}, {"frequency_cm-1": 1071, "symmetry": "A", "area_percent_of_strongest": 5, "kinetic_energy_and_motion": "O 60%, P 40%; stretches P–O antisymmetrically"}, {"frequency_cm-1": 1094, "symmetry": "B", "area_percent_of_strongest": "<1", "kinetic_energy_and_motion": "O 60%, P 39%; stretches P–O antisymmetrically"}], "optical_modes_by_where_symmetry_allows_them": {"Raman and infrared": "41A + 40B"}, "mean_electronic_permittivity": 3.28}, "structure": {"cell": {"a": 8.756, "b": 5.48, "c": 8.774, "beta": 90.91}, "sites": [["Tl", "2a", 0.0022, 0, 0.1888], ["Tl", "2a", 0.4953, 0.5201, 0.6809], ["Zn", "2a", 0.1731, 0.0118, 0.5975], ["Zn", "2a", 0.3286, 0.4863, 0.0742], ["P", "2a", 0.1912, 0.5118, 0.4005], ["P", "2a", 0.3072, 0.9891, 0.9316], ["O", "2a", 0.0321, 0.492, 0.3234], ["O", "2a", 0.2012, 0.3554, 0.5464], ["O", "2a", 0.2191, 0.7803, 0.0105], ["O", "2a", 0.2199, 0.23, 0.9583], ["O", "2a", 0.2264, 0.7809, 0.44], ["O", "2a", 0.3128, 0.4193, 0.2887], ["O", "2a", 0.3206, 0.9357, 0.7601], ["O", "2a", 0.467, 0.0111, 0.0063]], "relaxed_in": "r²SCAN", "starting_structure": "a calculated one from the Materials Project"}, "ground_state": {"method": "r²SCAN", "program": "dft", "energy_above_hull_meV_per_atom": 0, "magnetic_order": "none"}, "notes_on_the_results": {"notes": ["Its lines under 50 cm⁻¹ aren't counted among the strongest, in the shares or in the efficiencies. They lie close to the laser's own line, and their areas go nearly as the inverse square of an unsure frequency. As calculated, and in percent of the strongest line above 50 cm⁻¹, those areas are 6 at 31, 6 at 33, 13 at 36, 36 at 40, under 1 at 42, 8 at 44, 14 at 47 and 3 at 49 cm⁻¹.", "The line at 955 cm⁻¹ is 77% as strong as the strongest, so the calculation's error could make them change places.", "In the vibration at 972 cm⁻¹, with the largest move of an atom taken as 0.1 Å, the first-order changes of length include −0.01 to +0.10 Å for P–O (1.54 to 1.55 Å long) and −0.08 to 0.00 Å for Zn–O (1.93 to 1.97 Å long, and changing most at 1.94).", "For the three strongest lines above 50 cm⁻¹, the sites with at least 15% of the kinetic energy are: O5 (28%), O6 (27%), O1 (22%) and O2 (19%) in the A line at 972 cm⁻¹; O3 (31%), O4 (24%), O7 (23%) and O8 (20%) in the A line at 955 cm⁻¹; O6 (30%) and O2 (19%) in the A line at 295 cm⁻¹. An element's sites are numbered in the structure's order.", "Polar modes are given at their transverse frequencies, with only the Raman area that is scattered within about 15 cm⁻¹ of those. Their longitudinal and oblique waves scatter at other frequencies, up to 1117 cm⁻¹, and are left out of the lines, the total and the shares."]}, "run_times": {"this_property": ["r²SCAN DFPT Γ-point phonons, permittivity and Born charges with their ground state (28 atoms, 24 k-points, further k-points of its own for the field's response): 2.2 min on 16 vCPUs (Intel Xeon).", "r²SCAN DFPT Raman tensors and χ⁽²⁾ with their ground state (28 atoms, 12 k-points, 36-point k-mesh for the density and further k-points of its own for the field's response): 3.6 min on 16 vCPUs (Intel Xeon).", "Together these used 94 vCPU-minutes."]}}